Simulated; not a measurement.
{"formula": "Rb3Bi", "space_group": "P6_3/mmc", "property": "a calculation that gave no result", "of": {"calculation": "the electrons' response", "settings": {"functional": "hse06"}}, "method": {"name": "the electrons' response in HSE06, for the crystal as relaxed in r²SCAN+rVV10", "program": "dft"}, "notes": ["The remaining notes are on the crystal's structure and ground state.", "Without spin–orbit coupling, the gap in r²SCAN+rVV10 of a compound of Pb, Bi or Po can be far wider than the real one, as it is in PbTe and Bi₂Te₃.", "With spin–orbit coupling a gap in r²SCAN+rVV10 is usually too narrow, so it needn't be nearer the real one than the gap without."], "structure": {"cell": {"a": 6.407, "c": 11.307}, "sites": [["Rb", "2b", 0, 0, 0.25], ["Rb", "4f", "1/3", "2/3", 0.5833], ["Bi", "2c", "1/3", "2/3", 0.25]], "relaxed_in": "r²SCAN+rVV10", "starting_structure": "a calculated one from the Materials Project"}, "ground_state": {"method": "r²SCAN+rVV10", "program": "dft", "energy_above_hull_meV_per_atom": 0, "magnetic_order": "none"}, "notes_on_the_results": {"notes": ["The hybrid's run starts from a semilocal one with whole bands filled, and that did not reach self-consistency, as can happen where it has no gap.", "The remaining notes are on the crystal's structure and ground state.", "Spin–orbit coupling takes the ground state's density of states at the Fermi level from 0.00 to 1.27 per eV per atom."]}, "run_times": {"this_calculation": ["HSE06 single point (8 atoms, 32 k-points): 28 s on 16 vCPUs (Intel Xeon).", "HSE06 DFPT permittivity and Born charges with their ground state, with its SCF unconverged, 2 runs (8 atoms, 32 k-points): 8 to 19 s each on 32 vCPUs (Intel Xeon).", "Together these used 22 vCPU-minutes."]}}